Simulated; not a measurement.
{"formula": "Rb3GaF6", "space_group": "P-1", "property": "effective masses", "method": {"name": "r²SCAN without spin–orbit coupling or phonons, as the bare bands' conductivity masses, averaged over each edge's carriers at 300 K", "program": "The DFT code and BoltzTraP2 26.3.1", "known_error": "We have no test on bands as narrow as its holes', whose masses depend strongly on the functional, and whose real carriers often hop as small polarons, while in our tests the electrons' masses of 12 semiconductors were 8% off HSE06's."}, "notes": ["A carrier's mass is the harmonic mean over directions.", "The distance to the next band is the least at one k-point, among the states within 0.1 eV of the edge.", "A density-of-states mass gives the effective density of states at 300 K, and can lie under the conductivity mass where a band isn't parabolic.", "Coordinates of k are in the reciprocal axes of the conventional cell.", "The remaining notes are on the crystal's structure and ground state.", "The gap of a halide in r²SCAN is typically 25 to 35% too narrow, by our tests."], "structure": {"cell": {"a": 6.233, "b": 6.241, "c": 6.442, "alpha": 61.43, "beta": 89.93, "gamma": 59.91}, "sites": [["Rb", "1a", 0, 0, 0], ["Rb", "2i", 0.2446, 0.5047, 0.7362], ["Ga", "1f", 0.5, 0, 0.5], ["F", "2i", 0.235, 0.0141, 0.6504], ["F", "2i", 0.3258, 0.4169, 0.3401], ["F", "2i", 0.3086, 0.0663, 0.2209]], "relaxed_in": "r²SCAN", "starting_structure": "a calculated one from the Alexandria database"}, "values": {"electron_mass_mₑ": 0.51, "electron_masses_by_direction_mₑ": {"at 7° from [101]": 0.5, "across that direction": 0.51}, "electron_density_of_states_mass_mₑ": 0.5, "effective_density_of_conduction_states_at_300_K_per_cm3": 8.9e+18, "conduction_bottom_at": "Γ", "distance_to_the_next_conduction_band_eV": 2.69, "hole_mass_mₑ": 17, "hole_masses_by_direction_mₑ": {"at 12° from [101]": 12, "at 13° from [11−1]": 18, "at 14° from [1−10]": 32}, "hole_density_of_states_mass_mₑ": 12, "effective_density_of_valence_states_at_300_K_per_cm3": 9.9e+20, "valence_top_at": "zone-boundary point k = (0, 0, 0.5)", "distance_to_the_next_valence_band_eV": 0.0}, "ground_state": {"method": "r²SCAN", "program": "dft", "energy_above_hull_meV_per_atom": 8, "magnetic_order": "none"}, "notes_on_the_results": {"notes": ["The remaining notes are on the crystal's structure and ground state.", "The crystal lies 8 meV per atom above another structure of this formula, one built by analogy with a form of Rb₂KGaF₆, in space group I4/m."]}, "run_times": {"this_property": ["r²SCAN single point with band energies, 5 runs (10 atoms, 60 k-points): from 5 s (bands at 262 k-points) to 12 s (bands at 320 k-points) on 16 vCPUs (AMD EPYC), summing to 44 s.", "BoltzTraP2, band interpolation and Boltzmann transport (10 atoms, 8 bands, 654 irreducible k-points): 12 s on 4 vCPUs (Intel Xeon).", "Together these used 13 vCPU-minutes."]}}